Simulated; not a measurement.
{"formula": "Gd(SO4)Cl", "space_group": "P2_1/c", "property": "band gap", "method": {"name": "HSE06, without phonons or spin–orbit coupling", "program": "dft"}, "notes": ["HSE06 with spin–orbit coupling isn't set up here for magnets.", "Coordinates of k are in the reciprocal axes of the conventional cell.", "The remaining notes are on the crystal's structure and ground state.", "r²SCAN can choose the wrong magnetic order, or give one to a crystal that really has none."], "caution": "The crystal's structure or ground state is in some doubt; see the notes after the results.", "values": {"band_gap_eV": 6.04, "gap_type": "indirect", "valence_top_at": "zone-boundary point k = (0.5, 0, 0)", "conduction_bottom_at": "zone-boundary point k = (0.5, 0, −0.5)", "least_direct_gap_eV": 6.12, "least_direct_gap_at": "zone-boundary point k = (0.5, 0, −0.5)", "band_gap_with_spin_orbit_eV": null}, "structure": {"cell": {"a": 9.469, "b": 6.579, "c": 6.811, "beta": 104.99}, "sites": [["Gd", "4e", 0.2363, 0.0967, 0.1737], ["S", "4e", 0.3571, 0.5597, 0.2089], ["Cl", "4e", 0.0302, 0.1367, 0.8058], ["O", "4e", 0.2796, 0.0721, 0.5323], ["O", "4e", 0.281, 0.7458, 0.6961], ["O", "4e", 0.3462, 0.0579, 0.889], ["O", "4e", 0.4919, 0.0896, 0.2972]], "relaxed_in": "r²SCAN", "starting_structure": "a calculated one from the Materials Project"}, "ground_state": {"method": "r²SCAN", "program": "dft", "energy_above_hull_meV_per_atom": 0, "band_gap_eV": 3.52, "magnetic_order": "antiferromagnetic", "kind_of_order_is_decided_in_this_method": false}, "notes_on_the_results": {"notes": ["The remaining notes are on the crystal's structure and ground state.", "The magnetic order is undecided, since the lowest states are too close to rank with confidence.", "The gap depends on the order: in r²SCAN and on the same k-points, another state, with a net moment of 3.5 μB per formula unit, has a gap that is 0.05 eV narrower."], "on_the_method": {"known_error": "In our tests on 19 crystals other than halides to which it gave over 6 eV, HSE06 missed the measured gap, mostly an edge of absorption, by 0.65 eV on average, and was usually too narrow."}}, "run_times": {"this_property": ["HSE06 single point with band energies (28 atoms, 12 k-points, bands at 8 k-points, spin-polarised): 94 s on 16 vCPUs (AMD EPYC)."]}}